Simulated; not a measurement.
{"formula": "Sc3Ag4Ga2", "space_group": "C2/m", "property": "relaxed structure and formation energy", "method": {"name": "r²SCAN", "program": "our DFT code", "known_error": "On alloys and other crystals with few anions or none in our tests, it missed measured formation enthalpies by 0.05 eV per atom and volumes by 1.5% on average. Its competing phases and elements may have used any of our builds. Put on one zero, their energies agreed within 0.13 meV per atom in nine of ten, but about one magnetic run in fifty ended in another state."}, "notes": ["A learned potential took the relaxation's first steps, and DFT finished it. No distortion of lower symmetry was looked for, except any that an order of spins or orbitals brings, so the crystal may be unstable against one.", "The hull is built from a list of measured and predicted phases of these elements, in the same method. Most of those were relaxed by a learned potential and then loosely by DFT, which in a few left the potential's cell as it was.", "In our tests the cohesive energies of 22 transition metals missed by 0.4 eV per atom on average, and a compound carries its elements' errors in proportion.", "The states at the Fermi level are averaged over about 0.1 eV.", "A label such as Sc1 counts that element's sites, in the structure's order.", "The formation energy is relative to hcp Sc (ferromagnetic in r²SCAN, unlike the real metal; the moments lower that metal by about 40 meV per Sc atom), fcc Ag and α-Ga.", "Our list of phases has no other structure of this formula, so none was compared."], "values": {"formation_energy_eV_per_atom": -0.346, "energy_above_hull_meV_per_atom": 67, "cohesive_energy_eV_per_atom": 3.59, "band_gap_eV": 0.0, "states_at_fermi_level_per_eV_per_atom": 0.59, "unenhanced_sommerfeld_coefficient_mJ_per_K2_per_mol_of_atoms": 1.38, "density_g_per_cm3": 6.98, "volume_Å3_per_atom": 18.66, "magnetic_order": "none", "dimensions_of_bonding": 3, "is_polar": false, "nearest_neighbours_Å": {"Ag–Ga": 2.57, "Sc–Ag": 3.0, "Sc–Ga": 3.02}, "neighbours": {"Sc1": "8 Ag (4 at 3.00, 2 at 3.06 and 2 at 3.15 Å), 4 Ga at 3.07 Å and 2 Sc at 3.16 Å", "Sc2": "4 Ga (1 at 3.02, 1 at 3.06 and 2 at 3.07 Å), 8 Ag at 3.02 to 3.08 Å and 2 Sc at 3.13 and 3.16 Å", "Ag1": "3 Ga (2 at 2.58 and 1 at 3.05 Å), 2 Ag at 2.72 and 3.26 Å and 6 Sc at 3.03 to 3.08 Å", "Ag2": "2 Ga at 2.57 and 3.14 Å, 3 Ag (2 at 2.69 and 1 at 3.26 Å) and 6 Sc at 3.00 to 3.15 Å", "Ga": "5 Ag (3 at 2.57 to 2.58 and 2 at 3.05 to 3.14 Å) and 6 Sc (1 at 3.02, 1 at 3.06 and 4 at 3.07 Å)"}, "lowest_mixture_of_other_formulas": [{"formula": "ScAgGa", "space_group": "Imm2", "share_of_atoms": 0.667, "formation_energy_eV_per_atom": -0.474, "structure_is_by_analogy": true}, {"formula": "ScAg2", "space_group": "I4/mmm", "share_of_atoms": 0.333, "formation_energy_eV_per_atom": -0.292, "structure_is_from": "the Materials Project"}], "energy_above_that_mixture_meV_per_atom": 67}, "structure": {"cell": {"a": 10.097, "b": 4.512, "c": 8.481, "beta": 119.64}, "sites": [["Sc", "2a", 0, 0, 0], ["Sc", "4i", 0.3362, 0, 0.3309], ["Ag", "4i", 0.0651, 0, 0.3928], ["Ag", "4i", 0.2848, 0, 0.9416], ["Ga", "4i", 0.387, 0, 0.7177]], "relaxed_in": "r²SCAN", "before_relaxation": {"source": "a calculated one from the Alexandria database", "space_group": "C2/m", "cell": {"a": 10.13, "b": 4.579, "c": 8.577, "beta": 120.99}, "sites": [["Sc", "2a", 0, 0, 0], ["Sc", "4i", 0.3345, 0, 0.3333], ["Ag", "4i", 0.0603, 0, 0.3882], ["Ag", "4i", 0.2844, 0, 0.9413], ["Ga", "4i", 0.3886, 0, 0.7191]]}}, "repeats": [{"of": "relaxation and ground state", "report": ["VASP relaxed Sc₃Ag₄Ga₂ again in r²SCAN, from our DFT code's structure but with its own starting spins, with VASP's own PAW files and energies of the elements. Our DFT code's values are in brackets.", "It has space group C2/m, with a = 10.103 Å (10.097 Å), b = 4.513 Å (4.512 Å), c = 8.470 Å (8.481 Å), β = 119.51° (119.64°), and no atom shifted by more than 0.004 Å within the cell.", "Formation energy: −0.347 eV per atom (−0.346).", "Volume: 18.67 Å³ per atom (18.66).", "Gap: 0.00 eV (0.00)."], "run_times": {"this_calculation": ["The learned potential PET-OMat, finite-difference Hessian to precondition DFT's relaxation, 3 runs (9 atoms): 8 to 11 s each on 4 vCPUs (AMD EPYC), summing to 27 s."]}}], "notes_on_the_results": {"notes": ["No lower state came from starting with parallel or opposed spins. The first, coarse run had moments, which died in the relaxation."]}, "run_times": {"relaxation_and_ground_state": ["The learned potential PET-MAD, first guess at the structure, which DFT may not use (9 atoms): 13 s on 4 vCPUs (AMD EPYC).", "Our DFT code, r²SCAN single point, 4 runs (9 atoms): from 12 s (200 k-points, light settings) to 16 s (60 k-points, spin-polarised) on 4 vCPUs (AMD EPYC), summing to 55 s.", "Our DFT code, r²SCAN single point, 9 runs: from 7 s (9 atoms, 576 k-points) to 26 s (18 atoms, 120 k-points, spin-polarised, light settings) on 16 vCPUs, summing to 1.9 min.", "Our DFT code, r²SCAN relaxation, 3 runs (9 atoms): from 19 s (576 k-points, 4 steps) to 26 s (240 k-points, spin-polarised, 6 steps) on 16 vCPUs (AMD EPYC), summing to 70 s.", "Our DFT code, r²SCAN single point with band energies (9 atoms, 288 k-points, bands at 377 k-points): 15 s on 16 vCPUs (AMD EPYC).", "Together these used 57 vCPU-minutes."]}}